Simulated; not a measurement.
{"formula": "LaCo8Si5", "space_group": "I4/mcm", "property": "relaxed structure and formation energy", "method": {"name": "r²SCAN", "program": "dft", "known_error": "On magnetic metals in our tests, it missed measured formation enthalpies by 0.08 eV per atom and volumes by 2% on average. Its competing phases and elements may have used any of our builds. Put on one zero, their energies agreed within 0.13 meV per atom in nine of ten, but about one magnetic run in fifty ended in another state."}, "notes": ["A learned potential took the relaxation's first steps, and DFT finished it. No distortion of lower symmetry was looked for, except any that an order of spins or orbitals brings, so the crystal may be unstable against one.", "The hull is built from a list of measured and predicted phases of these elements, in the same method. Most of those were relaxed by a learned potential and then loosely by DFT, which in a few left the potential's cell as it was.", "In our tests the cohesive energies of 22 transition metals missed by 0.4 eV per atom on average, and a compound carries its elements' errors in proportion.", "The states at the Fermi level are averaged over about 0.1 eV.", "A label such as Co1 counts that element's sites, in the structure's order.", "The formation energy is relative to double hcp La, ferromagnetic fcc Co (lower in r²SCAN than its usual form) and diamond Si.", "r²SCAN puts the magnetic metals Cr, Fe and Co too low in energy beside many of their compounds, so one that has been made can seem unstable, most of all where that element is among its competing phases. In our tests, the formation energies of CoSb, Co₂P, Zr₂Co, HfCo₂, FeGe, FeSi and Cr₃Si lay about 0.1 to 0.2 eV per atom above measured ones, but those of Pt's alloys with Cr or Fe (CrPt₃, FePt, FePt₃ and Fe₃Pt) lay about as far below.", "r²SCAN can give a metal moments that are too large, or that the real one lacks, and can choose the wrong order."], "values": {"formation_energy_eV_per_atom": -0.415, "energy_above_hull_meV_per_atom": 33, "cohesive_energy_eV_per_atom": 5.06, "band_gap_eV": 0.0, "states_at_fermi_level_per_eV_per_atom": 0.35, "unenhanced_sommerfeld_coefficient_mJ_per_K2_per_mol_of_atoms": 0.84, "density_g_per_cm3": 7.14, "volume_Å3_per_atom": 12.48, "magnetic_order": "ferromagnetic", "kind_of_order_is_decided_in_this_method": true, "net_moment_μB_per_formula_unit": 9.04, "dimensions_of_bonding": 3, "is_polar": false, "nearest_neighbours_Å": {"Co–Co": 2.31, "Co–Si": 2.31, "La–Si": 3.18}, "neighbours": {"La": "8 Si at 3.18 Å and 16 Co (8 at 3.22 and 8 at 3.32 Å)", "Co1": "5 Co (2 at 2.31, 2 at 2.52 and 1 at 2.62 Å), 5 Si (1 at 2.37, 2 at 2.53 and 2 at 2.56 Å) and 2 La at 3.32 Å [1 more Co at 3.27 Å]", "Co2": "5 Si at 2.31 to 2.42 Å, 5 Co (2 at 2.49, 2 at 2.52 and 1 at 2.58 Å) and 2 La at 3.22 Å", "Si1": "8 Co (4 at 2.37 and 4 at 2.42 Å) and 4 Si at 2.46 Å [icosahedron]", "Si2": "8 Co at 2.31 to 2.56 Å, 1 Si at 2.46 Å and 2 La at 3.18 Å [1 more Si at 3.00 Å]"}, "lowest_mixture_of_other_formulas": [{"formula": "LaCo9Si4", "space_group": "I4/mcm", "share_of_atoms": 0.6, "formation_energy_eV_per_atom": -0.385, "structure_is_from": "the Materials Project"}, {"formula": "CoSi", "space_group": "P2_13", "share_of_atoms": 0.257, "formation_energy_eV_per_atom": -0.479, "structure_is_from": "the Materials Project"}, {"formula": "LaCo2Si2", "space_group": "I4/mmm", "share_of_atoms": 0.143, "formation_energy_eV_per_atom": -0.653, "structure_is_from": "the Materials Project"}], "energy_above_that_mixture_meV_per_atom": 33}, "structure": {"cell": {"a": 7.768, "c": 11.58}, "sites": [["La", "4a", 0, 0, 0.25], ["Co", "16k", 0.0602, 0.2015, 0], ["Co", "16l", 0.1176, 0.6176, 0.323], ["Si", "4d", 0, 0.5, 0], ["Si", "16l", 0.1779, 0.6779, 0.1293]], "relaxed_in": "r²SCAN", "before_relaxation": {"source": "a calculated one from the Materials Project", "space_group": "I4/mcm", "cell": {"a": 7.792, "c": 11.527}, "sites": [["La", "4a", 0, 0, 0.25], ["Co", "16k", 0.0573, 0.2114, 0], ["Co", "16l", 0.1167, 0.6167, 0.321], ["Si", "4d", 0, 0.5, 0], ["Si", "16l", 0.1826, 0.6826, 0.1247]]}}, "notes_on_the_results": {"notes": ["No other structure of this formula was found to lie lower."]}, "run_times": {"relaxation_and_ground_state": ["The learned potential PET-OMat, first guess at the structure, which DFT may not use (28 atoms): 9 s on 4 vCPUs (AMD EPYC).", "r²SCAN single point, 19 runs: from 14 s (28 atoms, 3×3×3 k-mesh, spin-polarised) to 11 min (28 atoms, 5×5×5 k-mesh, spin-polarised, light settings) on 4 vCPUs, summing to 50 min.", "r²SCAN single point, 11 runs (spin-polarised): from 11 s (28 atoms, 5×5×5 k-mesh, light settings) to 4.1 min (112 atoms, 100 k-points) on 16 vCPUs, summing to 13 min.", "r²SCAN relaxation, 2 runs (28 atoms, 5×5×5 k-mesh): 81 s (6 steps) and 2.2 min (spin-polarised, 7 steps) on 4 vCPUs (Intel Xeon).", "r²SCAN relaxation, 2 runs (spin-polarised): 85 s (56 atoms, 64 k-points, 7 steps) and 3.6 min (112 atoms, 32 k-points, 5 steps) on 16 vCPUs (Intel Xeon).", "r²SCAN single point, with its SCF unconverged, 2 runs (28 atoms, 5×5×5 k-mesh, spin-polarised, light settings): 7.1 to 10 min each on 4 vCPUs (AMD EPYC 9R45).", "r²SCAN single point (28 atoms, 5×5×5 k-mesh, spin-polarised, light settings): 1.7 min on one H100 GPU.", "r²SCAN single point (28 atoms, 5×5×5 k-mesh, spin-polarised, light settings): 3.6 min on 16 vCPUs (AMD EPYC).", "r²SCAN single point (28 atoms, 5×5×5 k-mesh, spin-polarised, light settings): 7.0 min on 4 vCPUs (Intel Xeon 6975P-C).", "r²SCAN relaxation, with its SCF unconverged (28 atoms, 5×5×5 k-mesh, spin-polarised): 21 s on one H100 GPU.", "r²SCAN relaxation, with its SCF unconverged (28 atoms, 5×5×5 k-mesh, spin-polarised): 12 min on 16 vCPUs (Intel Xeon).", "r²SCAN relaxation (28 atoms, 5×5×5 k-mesh, spin-polarised, 8 steps): 27 min on 16 vCPUs (AMD EPYC).", "r²SCAN relaxation (28 atoms, 5×5×5 k-mesh, spin-polarised, 2 steps): 2.3 min on one H100 GPU.", "r²SCAN single point with band energies (28 atoms, 400 k-points, bands at 70 k-points, spin-polarised): 2.0 min on 16 vCPUs (Intel Xeon).", "Together these used 22 vCPU-hours and 4.4 min of an H100."]}}